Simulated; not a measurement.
{"series": "O in place of C at the dislocations of 3C-SiC", "what_changes": "the dislocation", "about": "These values are gathered from the members' own records, and the series may have further members that aren't given here. A pair of members is compared in the methods that have both. The methods disagree on it if two put it in opposite orders, each by more than any stated margin, and it's otherwise too close to tell if one is within that margin. Signs are counted likewise. A percentage is null where the mean size is within the margin. Agreement between methods doesn't show that they're right.", "quantities": [{"quantity": "the binding energy at the best place found, with the Fermi level at mid-gap unless a note says otherwise, in eV (positive for attraction)", "methods_and_checks": ["Plane-wave PAW DFT, on periodic arrays of dislocations 1 to 4 nm apart. r²SCAN relaxed the structures, and the other methods are single points. This kind of calculation missed its small check against measurements. In Si, r²SCAN binds neutral O 44% and neutral B 90% more strongly than measured, and neutral Au 53% more weakly, though measurements average over sites. A weaker check of sites, mostly against images of nitride alloys, passed with 9 of 10: in eight cases in GaN, AlN and diamond (four from one experiment) r²SCAN puts the solute on the observed side of the core, as its size alone would, and in GaN it picks the dislocation that gathers more Al, but not the one that gathers more Mg. Binding energies in other hosts, and the charge levels, are unchecked."], "members": [{"member": "90° Shockley partial (C core; double period)", "note": "Its charge is 0 at the core and +2 in the perfect crystal.", "r²SCAN": 2.19, "HSE06": 1.75, "dielectric-dependent r²SCAN hybrid": 2.09}, {"member": "90° Shockley partial (Si core; double period)", "note": "Its charge is +2 at the core and +2 in the perfect crystal.", "r²SCAN": 0.78, "HSE06": 0.76, "dielectric-dependent r²SCAN hybrid": 0.81}, {"member": "30° Shockley partial (C core)", "note": "Its charge is +1 at the core and +2 in the perfect crystal.", "r²SCAN": 2.95, "HSE06": 2.6, "dielectric-dependent r²SCAN hybrid": 2.98}, {"member": "30° Shockley partial (Si core)", "note": "Its charge is +2 at the core and +2 in the perfect crystal.", "r²SCAN": 0.44, "HSE06": 0.42, "dielectric-dependent r²SCAN hybrid": 0.48}, {"member": "Lomer edge dislocation (C core)", "note": "Its charge is +2 at the core and +2 in the perfect crystal. Its record lists doubts.", "r²SCAN": 1.17, "HSE06": 1.22, "dielectric-dependent r²SCAN hybrid": 1.21}, {"member": "Lomer edge dislocation (Si core)", "note": "Its charge is +2 at the core and +2 in the perfect crystal. Its record lists doubts.", "r²SCAN": 1.48, "HSE06": 1.52, "dielectric-dependent r²SCAN hybrid": 1.63}, {"member": "perfect screw dislocation (glide set)", "note": "Its charge is +2 at the core and +2 in the perfect crystal.", "r²SCAN": 2.02, "HSE06": 1.87, "dielectric-dependent r²SCAN hybrid": 2.1}], "agreement": {"margin": 0.03, "all methods": {"on_each_member's_sign": {"agree": 7, "disagree": 0}, "on_each_pair's_order": {"agree": 20, "disagree": 1}}, "HSE06 against r²SCAN": {"on_each_member's_sign": {"agree": 7, "disagree": 0}, "on_each_pair's_order": {"agree": 20, "disagree": 1}, "mean_difference": -0.127, "mean_absolute_difference_as_percent_of_the_mean_size": 9.7, "mean_absolute_difference_in_changes_between_members_as_percent_of_their_mean_size": 21.2}, "dielectric-dependent r²SCAN hybrid against r²SCAN": {"on_each_member's_sign": {"agree": 7, "disagree": 0}, "on_each_pair's_order": {"agree": 20, "disagree": 0, "too_close_to_tell": 1}, "mean_difference": 0.0386, "mean_absolute_difference_as_percent_of_the_mean_size": 4.3, "mean_absolute_difference_in_changes_between_members_as_percent_of_their_mean_size": 7.7}}}]}